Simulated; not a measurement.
{"formula": "VCrRuAl", "space_group": "F-43m", "property": "band gap", "method": {"name": "HSE06, without phonons or spin–orbit coupling", "program": "dft", "known_error": "In our tests HSE06 closed several narrow gaps, of up to 0.3 eV, and an optical one of 0.75 eV. A zero can also be false where the real crystal has a lower symmetry."}, "notes": ["The remaining notes are on the crystal's structure and ground state.", "r²SCAN puts the magnetic metals Cr, Fe and Co too low in energy beside many of their compounds, so one that has been made can seem unstable, most of all where that element is among its competing phases.", "r²SCAN can give a metal moments that are too large, or that the real one lacks, and can choose the wrong order."], "values": {"band_gap_eV": 0.0}, "structure": {"cell": {"a": 5.993}, "sites": [["V", "4a", 0, 0, 0], ["Cr", "4c", 0.25, 0.25, 0.25], ["Ru", "4d", 0.75, 0.75, 0.75], ["Al", "4b", 0.5, 0.5, 0.5]], "relaxed_in": "r²SCAN", "starting_structure": "a calculated one from the Open Quantum Materials Database"}, "ground_state": {"method": "r²SCAN", "program": "dft", "energy_above_hull_meV_per_atom": 34, "band_gap_eV": 0.0, "magnetic_order": "ferrimagnetic"}, "notes_on_the_results": {"notes": ["It isn't counted as a half-metal in HSE06: the majority spin has a gap of 0.50 eV, but the Fermi level lies at or beyond its lower edge."]}, "run_times": {"this_property": ["HSE06 single point with band energies (4 atoms, 7×7×7 k-mesh, bands at 7 k-points, spin-polarised): 28 s on 16 vCPUs (AMD EPYC).", "HSE06 single point (4 atoms, 7×7×7 k-mesh, spin-polarised): 14 s on 16 vCPUs (AMD EPYC).", "Together these used 11 vCPU-minutes."]}}